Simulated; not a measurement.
{"pair": "Na–Rh", "atomic_numbers": [11, 45], "series": ["Short-range repulsion between Na and another atom", "Short-range repulsion between Rh and another atom"], "about": "The energy of two neutral atoms as they're pushed together, over that of the separate atoms in the same method. It sets how an ion scatters and slows in plasma etching, sputtering and implantation. Each value is that of the lowest electronic state found with the nuclei at rest. A real collision can be too fast to stay in that state, and can eject electrons, and in a solid the neighbours change the last few eV.", "method": "All-electron calculations in PySCF, spin-unrestricted, with scalar relativity (spin-free X2C), Gaussian nuclei, density fitting and no spin–orbit coupling. The basis is Dyall's uncontracted all-electron triple-zeta one, to which we added even-tempered diffuse functions, and d and f functions in its gaps. It has no counterpoise correction. Of the functionals, r²SCAN is the main one, and only ωB97M-V has a term for dispersion.", "search": "At each distance r²SCAN searched the spins and the numbers of filled σ, π, δ and φ orbitals, in the like double-zeta basis, with real orbitals and the symmetry C2v. It moved one electron at a time, tried the neighbouring distances' configurations and orbitals, and tried opposite spins on the two atoms. The other methods ranked up to twelve of its configurations within 2 eV of its lowest, in that basis. Its own lowest few and each of theirs were then run in the triple-zeta basis, where each method gives its lowest. They all start from r²SCAN's orbitals, so they can miss a state that it puts higher or lacks, as where Hartree–Fock would part the two spins further, or slide into another of the same symmetry. No solution's stability was tested, so one may be a saddle point, and too high. For each free atom, up to eight within 2 eV were run in every method. A d-block atom was also run from every high-spin filling of its s and d orbitals, and of their hybrids. Under about 100 eV, Hartree–Fock then made a like search of its own for the pair, and gives the lower of its two results. MP2 and CCSD(T) weren't run on that search's states.", "correlated_methods": "CCSD(T) is unrestricted MP2 in the triple-zeta basis, plus the difference between CCSD(T) and MP2 in the double-zeta one, without its highest empty orbitals. For the pair it's the lowest over the configurations that are lowest in r²SCAN, ωB97M-V or MP2. A run with an amplitude over 0.6 has broken down, and isn't counted, for the pair or for an atom. CCSD(T) also needs the same Hartree–Fock determinant in both bases. So under 100 eV it isn't given where a jump in the difference between their MP2 correlation energies suggests otherwise, as at about 0.2% of points. MP2 and CCSD(T) correlate the outer 36 of the 56 electrons, and are given only at distances where a gap still lies between those and the rest. In MP2 tests of four heavy pairs that freeze shallow shells, that raised the repulsion by up to 4% at 20 to 110 eV, and by up to 16% at a few eV.", "formulas": "ZBL, Kr–C and Molière aren't calculations of this pair. They're the general screened Coulomb formulas that simulators of sputtering and implantation use, with the last two on Firsov's screening length, as in SDTrimSP's manual (Mutzke et al., report IPP 2019-02).", "numerical_checks": "A sample of 89 pairs was searched again, about twice as widely. Atoms with open d shells are the hardest to search, and there is one such atom in 39 of those pairs, and two in 14. Of the sample's 1845 distances, the second search was over 0.05 eV lower at 5 (at worst by 0.08 eV, for Mg–La at 2.2 Å, or 4% of its energy of 2.11 eV), and the first at 4 (at worst by 0.12 eV, for Br–Zr at 2 Å, or 7.1% of its energy of -1.67 eV). At 24 test geometries of 12 pairs, a much finer grid, exact integrals on the same density, and dropping fewer nearly dependent functions each moved r²SCAN's repulsion by at most 0.004 eV, and at most 0.7%.", "lab_check": "This sort of pair hasn't been checked against measurements, which we have only for pairs of noble gases. Pairs of noble gases missed our check against 26 curves of 14 pairs, which were fitted to the scattering of fast beams between 1954 and 1974, and mostly come from one review (Leonas, Sov. Phys. Usp. 15, 266 (1973)). At the middles of those curves, from 0.4 to 78 eV, r²SCAN's closest approach is off by a mean 5.4% (the mark was 5%, the signed mean is +3.7% and the worst 13%), CCSD(T)'s by 5.4% and the ZBL formula's by 9.7%. In its changes between pairs, of a mean 0.61 Å, r²SCAN is off by 21% (the mark was a third), with the right sign in 219 of the 222 over 0.1 Å.", "doubts": ["Some of these results are doubtful; see the notes after them."], "free_atoms_in_r²SCAN": {"Na": {"spin": 1, "highest_filled_level_eV": -3.11}, "Rh": {"spin": 3, "highest_filled_level_eV": -4.94, "spin_in_other_methods": {"LDA": 1, "MP2": 1}}}, "energies_eV": [{"distance_Å": 0.2, "r²SCAN": 9176.8, "LDA": 9160.2, "PBE0": 9174.3, "ωB97M-V": 9177.6, "Hartree–Fock": 9188.9, "ZBL": 9071.3, "Kr–C": 8956.5, "Molière": 8688.2}, {"distance_Å": 0.25, "r²SCAN": 5639.5, "LDA": 5626.5, "PBE0": 5637.5, "ωB97M-V": 5640.1, "Hartree–Fock": 5647.3, "MP2": 5641.1, "CCSD(T)": 5641.9, "ZBL": 5619.3, "Kr–C": 5596.6, "Molière": 5539.6}, {"distance_Å": 0.3, "r²SCAN": 3677.7, "LDA": 3666.4, "PBE0": 3676.2, "ωB97M-V": 3678.2, "Hartree–Fock": 3684.3, "MP2": 3678.2, "CCSD(T)": 3678.9, "ZBL": 3682.4, "Kr–C": 3700.3, "Molière": 3771.3}, {"distance_Å": 0.35, "r²SCAN": 2533.3, "LDA": 2523.0, "PBE0": 2532.0, "ωB97M-V": 2533.8, "Hartree–Fock": 2540.0, "MP2": 2533.5, "CCSD(T)": 2534.3, "ZBL": 2516.0, "Kr–C": 2546.1, "Molière": 2687.8}, {"distance_Å": 0.4, "r²SCAN": 1820.2, "LDA": 1810.9, "PBE0": 1819.2, "ωB97M-V": 1820.6, "Hartree–Fock": 1827.4, "MP2": 1820.1, "CCSD(T)": 1821.1, "ZBL": 1776.0, "Kr–C": 1805.7, "Molière": 1979.5}, {"distance_Å": 0.45, "r²SCAN": 1327.3, "LDA": 1319.7, "PBE0": 1326.4, "ωB97M-V": 1327.6, "Hartree–Fock": 1332.9, "MP2": 1327.0, "CCSD(T)": 1327.6, "ZBL": 1287.1, "Kr–C": 1311.9, "Molière": 1493.1}, {"distance_Å": 0.5, "r²SCAN": 968.4, "LDA": 961.9, "PBE0": 967.4, "ωB97M-V": 968.4, "Hartree–Fock": 972.0, "MP2": 967.4, "CCSD(T)": 967.8, "ZBL": 953.1, "Kr–C": 972.3, "Molière": 1146.5}, {"distance_Å": 0.6, "r²SCAN": 538.9, "LDA": 533.9, "PBE0": 538.1, "ωB97M-V": 538.5, "Hartree–Fock": 540.4, "MP2": 537.7, "CCSD(T)": 536.9, "ZBL": 550.2, "Kr–C": 560.4, "Molière": 702.0}, {"distance_Å": 0.7, "r²SCAN": 320.1, "LDA": 316.1, "PBE0": 319.7, "ωB97M-V": 320.1, "Hartree–Fock": 321.9, "MP2": 320.2, "CCSD(T)": 319.9, "ZBL": 334.5, "Kr–C": 339.8, "Molière": 444.8}, {"distance_Å": 0.8, "r²SCAN": 199.9, "LDA": 195.8, "PBE0": 199.6, "ωB97M-V": 199.7, "Hartree–Fock": 203.9, "MP2": 199.1, "CCSD(T)": 199.7, "ZBL": 211.3, "Kr–C": 214.1, "Molière": 288.5}, {"distance_Å": 0.9, "r²SCAN": 127.5, "LDA": 123.9, "PBE0": 127.2, "ωB97M-V": 127.3, "Hartree–Fock": 131.6, "MP2": 127.1, "CCSD(T)": 127.5, "ZBL": 137.6, "Kr–C": 139.0, "Molière": 190.3}, {"distance_Å": 1.0, "r²SCAN": 81.23, "LDA": 78.07, "PBE0": 80.99, "ωB97M-V": 81.11, "Hartree–Fock": 84.98, "MP2": 80.73, "CCSD(T)": 81.18, "ZBL": 91.73, "Kr–C": 92.34, "Molière": 127.1}, {"distance_Å": 1.1, "r²SCAN": 51.27, "LDA": 48.49, "PBE0": 51.12, "ωB97M-V": 51.15, "Hartree–Fock": 54.74, "MP2": 50.69, "CCSD(T)": 51.13, "ZBL": 62.41, "Kr–C": 62.45, "Molière": 85.79}, {"distance_Å": 1.2, "r²SCAN": 32.15, "LDA": 29.72, "PBE0": 32.1, "ωB97M-V": 32.03, "Hartree–Fock": 35.4, "MP2": 31.56, "CCSD(T)": 31.96, "ZBL": 43.22, "Kr–C": 42.84, "Molière": 58.39}, {"distance_Å": 1.3, "r²SCAN": 20.16, "LDA": 18.03, "PBE0": 20.22, "ωB97M-V": 20.05, "Hartree–Fock": 23.31, "MP2": 19.62, "CCSD(T)": 19.98, "ZBL": 30.41, "Kr–C": 29.71, "Molière": 40.02}, {"distance_Å": 1.4, "r²SCAN": 12.76, "LDA": 10.85, "PBE0": 12.88, "ωB97M-V": 12.65, "Hartree–Fock": 15.88, "MP2": 12.29, "CCSD(T)": 12.59, "ZBL": 21.7, "Kr–C": 20.79, "Molière": 27.59}, {"distance_Å": 1.5, "r²SCAN": 8.216, "LDA": 6.489, "PBE0": 8.398, "ωB97M-V": 8.095, "Hartree–Fock": 10.88, "MP2": 7.857, "CCSD(T)": 8.069, "ZBL": 15.7, "Kr–C": 14.65, "Molière": 19.12}, {"distance_Å": 1.6, "r²SCAN": 5.392, "LDA": 3.844, "PBE0": 5.552, "ωB97M-V": 5.286, "Hartree–Fock": 7.392, "MP2": 5.257, "CCSD(T)": 5.349, "ZBL": 11.49, "Kr–C": 10.39, "Molière": 13.31}, {"distance_Å": 1.8, "r²SCAN": 1.856, "LDA": 0.857, "PBE0": 2.102, "ωB97M-V": 1.878, "Hartree–Fock": 3.572, "MP2": 1.994, "CCSD(T)": 1.892, "ZBL": 6.369, "Kr–C": 5.295, "Molière": 6.523}, {"distance_Å": 2.0, "r²SCAN": 0.273, "LDA": -0.576, "PBE0": 0.483, "ωB97M-V": 0.277, "Hartree–Fock": 1.736, "MP2": 0.393, "CCSD(T)": 0.19, "ZBL": 3.668, "Kr–C": 2.739, "Molière": 3.237}, {"distance_Å": 2.2, "r²SCAN": -0.697, "LDA": -1.508, "PBE0": -0.521, "ωB97M-V": -0.696, "Hartree–Fock": 0.76, "MP2": -0.521, "CCSD(T)": -0.737, "ZBL": 2.181, "Kr–C": 1.433, "Molière": 1.622}, {"distance_Å": 2.4, "r²SCAN": -1.176, "LDA": -1.899, "PBE0": -1.015, "ωB97M-V": -1.19, "Hartree–Fock": 0.225, "MP2": -0.963, "CCSD(T)": -1.199, "ZBL": 1.331, "Kr–C": 0.756, "Molière": 0.82}], "closest_approach": {"about": "The turning point of a head-on collision with that energy in the centre-of-mass frame, by interpolating each method's energies.", "values": [{"energy_eV": 1, "distance_Å": {"r²SCAN": 1.893, "LDA": 1.786, "PBE0": 1.923, "ωB97M-V": 1.895, "Hartree–Fock": 2.14, "MP2": 1.909, "CCSD(T)": 1.889, "ZBL": 2.52, "Kr–C": 2.312, "Molière": 2.342}, "formulas'_errors_in_%_of_r²SCAN's_distance": {"ZBL": 33.1, "Kr–C": 22.2, "Molière": 23.7}, "of_the_methods_but_Hartree–Fock": {"spread_in_%_of_r²SCAN's_distance": 7.3, "against_ZBL": "all stop the atoms closer together"}}, {"energy_eV": 3, "distance_Å": {"r²SCAN": 1.717, "LDA": 1.643, "PBE0": 1.732, "ωB97M-V": 1.716, "Hartree–Fock": 1.849, "MP2": 1.722, "CCSD(T)": 1.72, "ZBL": 2.076, "Kr–C": 1.972, "Molière": 2.022}, "formulas'_errors_in_%_of_r²SCAN's_distance": {"ZBL": 20.9, "Kr–C": 14.9, "Molière": 17.8}, "of_the_methods_but_Hartree–Fock": {"spread_in_%_of_r²SCAN's_distance": 5.2, "against_ZBL": "all stop the atoms closer together"}}, {"energy_eV": 10, "distance_Å": {"r²SCAN": 1.455, "LDA": 1.416, "PBE0": 1.459, "ωB97M-V": 1.452, "Hartree–Fock": 1.522, "MP2": 1.445, "CCSD(T)": 1.451, "ZBL": 1.646, "Kr–C": 1.611, "Molière": 1.68}, "formulas'_errors_in_%_of_r²SCAN's_distance": {"ZBL": 13.1, "Kr–C": 10.7, "Molière": 15.5}, "of_the_methods_but_Hartree–Fock": {"spread_in_%_of_r²SCAN's_distance": 2.9, "against_ZBL": "all stop the atoms closer together"}}, {"energy_eV": 30, "distance_Å": {"r²SCAN": 1.215, "LDA": 1.198, "PBE0": 1.215, "ωB97M-V": 1.214, "Hartree–Fock": 1.239, "MP2": 1.211, "CCSD(T)": 1.213, "ZBL": 1.304, "Kr–C": 1.297, "Molière": 1.377}, "formulas'_errors_in_%_of_r²SCAN's_distance": {"ZBL": 7.3, "Kr–C": 6.8, "Molière": 13.4}, "of_the_methods_but_Hartree–Fock": {"spread_in_%_of_r²SCAN's_distance": 1.4, "against_ZBL": "all stop the atoms closer together"}}, {"energy_eV": 100, "distance_Å": {"r²SCAN": 0.954, "LDA": 0.947, "PBE0": 0.953, "ωB97M-V": 0.954, "Hartree–Fock": 0.963, "MP2": 0.953, "CCSD(T)": 0.954, "ZBL": 0.978, "Kr–C": 0.98, "Molière": 1.061}, "formulas'_errors_in_%_of_r²SCAN's_distance": {"ZBL": 2.5, "Kr–C": 2.7, "Molière": 11.2}, "of_the_methods_but_Hartree–Fock": {"spread_in_%_of_r²SCAN's_distance": 0.8, "against_ZBL": "all stop the atoms closer together"}}, {"energy_eV": 300, "distance_Å": {"r²SCAN": 0.713, "LDA": 0.711, "PBE0": 0.713, "ωB97M-V": 0.713, "Hartree–Fock": 0.715, "MP2": 0.713, "CCSD(T)": 0.713, "ZBL": 0.723, "Kr–C": 0.726, "Molière": 0.791}, "formulas'_errors_in_%_of_r²SCAN's_distance": {"ZBL": 1.4, "Kr–C": 1.8, "Molière": 10.9}, "of_the_methods_but_Hartree–Fock": {"spread_in_%_of_r²SCAN's_distance": 0.4, "against_ZBL": "all stop the atoms closer together"}}, {"energy_eV": 1000, "distance_Å": {"r²SCAN": 0.4948, "LDA": 0.4938, "PBE0": 0.4947, "ωB97M-V": 0.4948, "Hartree–Fock": 0.4954, "MP2": 0.4947, "CCSD(T)": 0.4947, "ZBL": 0.4918, "Kr–C": 0.4952, "Molière": 0.527}, "formulas'_errors_in_%_of_r²SCAN's_distance": {"ZBL": -0.6, "Kr–C": 0.1, "Molière": 6.5}, "of_the_methods_but_Hartree–Fock": {"spread_in_%_of_r²SCAN's_distance": 0.2, "against_ZBL": "all stop the atoms farther apart"}}, {"energy_eV": 3000, "distance_Å": {"r²SCAN": 0.3265, "LDA": 0.326, "PBE0": 0.3265, "ωB97M-V": 0.3266, "Hartree–Fock": 0.3268, "MP2": 0.3265, "CCSD(T)": 0.3266, "ZBL": 0.3263, "Kr–C": 0.3275, "Molière": 0.3332}, "formulas'_errors_in_%_of_r²SCAN's_distance": {"ZBL": -0.1, "Kr–C": 0.3, "Molière": 2.0}, "of_the_methods_but_Hartree–Fock": {"spread_in_%_of_r²SCAN's_distance": 0.2, "against_ZBL": "they disagree on the sign"}}]}, "momentum_transfer_cross_section": {"about": "The classical scattering integral of 1 − cos θ over the impact area, at that energy in the centre-of-mass frame, by our own quadrature. A calculated curve counts only where it's positive, so the pair's attraction is left out. The nuclear stopping is the energy that the moving atom loses to one at rest, integrated over the impact area, and so is that area times half its loss in a head-on collision. It's for the elements' mean masses, and leaves out electronic stopping.", "values": [{"energy_eV": 100, "area_Å²": {"r²SCAN": 3.35, "LDA": 3.29, "PBE0": 3.34, "ωB97M-V": 3.34, "Hartree–Fock": 3.41, "MP2": 3.33, "CCSD(T)": 3.34, "ZBL": 3.6, "Kr–C": 3.61, "Molière": 4.18}, "formulas'_errors_in_%_of_r²SCAN's_area": {"ZBL": 7.5, "Kr–C": 7.8, "Molière": 24.7}, "nuclear_stopping": {"Na on Rh": {"energy_in_the_laboratory_eV": 122, "eV_Å²": {"r²SCAN": 122.0, "ZBL": 131.0}}, "Rh on Na": {"energy_in_the_laboratory_eV": 548, "eV_Å²": {"r²SCAN": 547.0, "ZBL": 588.0}}}}, {"energy_eV": 300, "area_Å²": {"r²SCAN": 1.98, "LDA": 1.96, "PBE0": 1.98, "ωB97M-V": 1.98, "Hartree–Fock": 2.0, "MP2": 1.98, "CCSD(T)": 1.98, "ZBL": 2.03, "Kr–C": 2.05, "Molière": 2.43}, "formulas'_errors_in_%_of_r²SCAN's_area": {"ZBL": 2.7, "Kr–C": 3.6, "Molière": 22.8}, "nuclear_stopping": {"Na on Rh": {"energy_in_the_laboratory_eV": 367, "eV_Å²": {"r²SCAN": 217.0, "ZBL": 223.0}}, "Rh on Na": {"energy_in_the_laboratory_eV": 1643, "eV_Å²": {"r²SCAN": 972.0, "ZBL": 998.0}}}}, {"energy_eV": 1000, "area_Å²": {"r²SCAN": 0.983, "LDA": 0.979, "PBE0": 0.983, "ωB97M-V": 0.983, "Hartree–Fock": 0.984, "MP2": 0.983, "CCSD(T)": 0.982, "ZBL": 0.987, "Kr–C": 1.0, "Molière": 1.16}, "formulas'_errors_in_%_of_r²SCAN's_area": {"ZBL": 0.4, "Kr–C": 1.7, "Molière": 18.5}, "nuclear_stopping": {"Na on Rh": {"energy_in_the_laboratory_eV": 1223, "eV_Å²": {"r²SCAN": 359.0, "ZBL": 360.0}}, "Rh on Na": {"energy_in_the_laboratory_eV": 5476, "eV_Å²": {"r²SCAN": 1610.0, "ZBL": 1610.0}}}}, {"energy_eV": 3000, "area_Å²": {"r²SCAN": 0.466, "LDA": 0.464, "PBE0": 0.466, "ωB97M-V": 0.466, "Hartree–Fock": 0.467, "MP2": 0.466, "CCSD(T)": 0.466, "ZBL": 0.459, "Kr–C": 0.465, "Molière": 0.505}, "formulas'_errors_in_%_of_r²SCAN's_area": {"ZBL": -1.4, "Kr–C": -0.2, "Molière": 8.4}, "nuclear_stopping": {"Na on Rh": {"energy_in_the_laboratory_eV": 3670, "eV_Å²": {"r²SCAN": 510.0, "ZBL": 503.0}}, "Rh on Na": {"energy_in_the_laboratory_eV": 16428, "eV_Å²": {"r²SCAN": 2280.0, "ZBL": 2250.0}}}}]}, "electronic_states": {"about": "In r²SCAN. The screening is the energy as a share of the bare nuclei's repulsion. The spin is the excess of electrons with one spin over those with the other, or 2S. Where S² is well over S(S + 1), the determinant mixes several spin states, and its spin needn't be the true ground state's. Other methods' spins are given where their lowest configuration's differs. A dipole is positive if the second atom's end is. The next configuration's energy is over the lowest's, and is given only where one that was run lies within 1 eV. It has to differ in its numbers of σ, π, δ or φ electrons, or of doubly filled orbitals.", "values": [{"distance_Å": 0.2, "screening": 0.257, "electrons": "23 σ, 25 π, 8 δ", "spin": 2, "S²": 2.0, "highest_filled_level_eV": -3.74, "dipole_D": -0.84, "spin_in_other_methods": {"LDA": 0, "PBE0": 0, "ωB97M-V": 0}, "next_configuration_eV": 0.01, "starts_tried": 13}, {"distance_Å": 0.25, "screening": 0.198, "electrons": "23 σ, 25 π, 8 δ", "spin": 2, "S²": 2.0, "highest_filled_level_eV": -3.57, "dipole_D": -1.44, "spin_in_other_methods": {"LDA": 0, "PBE0": 0, "ωB97M-V": 0, "MP2": 0, "CCSD(T)": 0}, "next_configuration_eV": 0.08, "starts_tried": 12}, {"distance_Å": 0.3, "screening": 0.155, "electrons": "24 σ, 24 π, 8 δ", "spin": 0, "S²": 0.0, "highest_filled_level_eV": -3.78, "dipole_D": -4.02, "spin_in_other_methods": {"Hartree–Fock": 2}, "next_configuration_eV": 0.1, "starts_tried": 11}, {"distance_Å": 0.35, "screening": 0.124, "electrons": "24 σ, 24 π, 8 δ", "spin": 0, "S²": 0.0, "highest_filled_level_eV": -3.94, "dipole_D": -3.71, "spin_in_other_methods": {"Hartree–Fock": 2}, "next_configuration_eV": 0.33, "starts_tried": 10}, {"distance_Å": 0.4, "screening": 0.102, "electrons": "24 σ, 24 π, 8 δ", "spin": 0, "S²": 0.0, "highest_filled_level_eV": -4.17, "dipole_D": -3.83, "next_configuration_eV": 0.76, "starts_tried": 8}, {"distance_Å": 0.45, "screening": 0.0838, "electrons": "24 σ, 24 π, 8 δ", "spin": 0, "S²": 0.0, "highest_filled_level_eV": -5.94, "dipole_D": 0.48, "starts_tried": 11}, {"distance_Å": 0.5, "screening": 0.0679, "electrons": "24 σ, 24 π, 8 δ", "spin": 0, "S²": 0.0, "highest_filled_level_eV": -5.67, "dipole_D": 2.32, "starts_tried": 11}, {"distance_Å": 0.6, "screening": 0.0454, "electrons": "24 σ, 24 π, 8 δ", "spin": 0, "S²": 0.72, "highest_filled_level_eV": -5.34, "dipole_D": 1.87, "spin_in_other_methods": {"Hartree–Fock": 4}, "next_configuration_eV": 0.03, "starts_tried": 23}, {"distance_Å": 0.7, "screening": 0.0314, "electrons": "24 σ, 24 π, 8 δ", "spin": 0, "S²": 1.79, "highest_filled_level_eV": -5.6, "dipole_D": -0.42, "next_configuration_eV": 0.59, "starts_tried": 20}, {"distance_Å": 0.8, "screening": 0.0224, "electrons": "24 σ, 24 π, 8 δ", "spin": 0, "S²": 0.0, "highest_filled_level_eV": -4.75, "dipole_D": -2.09, "spin_in_other_methods": {"Hartree–Fock": 2}, "next_configuration_eV": 0.92, "starts_tried": 14}, {"distance_Å": 0.9, "screening": 0.0161, "electrons": "24 σ, 24 π, 8 δ", "spin": 0, "S²": 0.0, "highest_filled_level_eV": -4.22, "dipole_D": -2.89, "starts_tried": 13}, {"distance_Å": 1.0, "screening": 0.0114, "electrons": "24 σ, 24 π, 8 δ", "spin": 0, "S²": 0.0, "highest_filled_level_eV": -4.25, "dipole_D": -3.11, "starts_tried": 12}, {"distance_Å": 1.1, "screening": 0.00791, "electrons": "24 σ, 24 π, 8 δ", "spin": 0, "S²": 0.0, "highest_filled_level_eV": -4.63, "dipole_D": -2.96, "starts_tried": 12}, {"distance_Å": 1.2, "screening": 0.00541, "electrons": "24 σ, 24 π, 8 δ", "spin": 0, "S²": 0.0, "highest_filled_level_eV": -4.67, "dipole_D": -2.81, "starts_tried": 13}, {"distance_Å": 1.3, "screening": 0.00368, "electrons": "24 σ, 24 π, 8 δ", "spin": 0, "S²": 0.0, "highest_filled_level_eV": -4.28, "dipole_D": -2.77, "starts_tried": 14}, {"distance_Å": 1.4, "screening": 0.00251, "electrons": "24 σ, 24 π, 8 δ", "spin": 0, "S²": 0.0, "highest_filled_level_eV": -3.89, "dipole_D": -2.83, "starts_tried": 14}, {"distance_Å": 1.5, "screening": 0.00173, "electrons": "24 σ, 24 π, 8 δ", "spin": 0, "S²": 0.0, "highest_filled_level_eV": -3.56, "dipole_D": -2.98, "spin_in_other_methods": {"Hartree–Fock": 2}, "next_configuration_eV": 0.54, "starts_tried": 15}, {"distance_Å": 1.6, "screening": 0.00121, "electrons": "24 σ, 24 π, 8 δ", "spin": 0, "S²": 0.44, "highest_filled_level_eV": -3.21, "dipole_D": -2.94, "spin_in_other_methods": {"Hartree–Fock": 2}, "next_configuration_eV": 0.01, "starts_tried": 19}, {"distance_Å": 1.8, "screening": 0.000469, "electrons": "25 σ, 24 π, 7 δ", "spin": 2, "S²": 2.01, "highest_filled_level_eV": -4.07, "dipole_D": -3.63, "next_configuration_eV": 0.37, "starts_tried": 17}, {"distance_Å": 2.0, "screening": 7.66e-05, "electrons": "25 σ, 24 π, 7 δ", "spin": 2, "S²": 2.02, "highest_filled_level_eV": -4.08, "dipole_D": -3.8, "next_configuration_eV": 0.31, "starts_tried": 17}, {"distance_Å": 2.2, "screening": -0.000215, "electrons": "25 σ, 24 π, 7 δ", "spin": 2, "S²": 2.03, "highest_filled_level_eV": -3.9, "dipole_D": -4.04, "next_configuration_eV": 0.22, "starts_tried": 22}, {"distance_Å": 2.4, "screening": -0.000396, "electrons": "25 σ, 24 π, 7 δ", "spin": 2, "S²": 2.03, "highest_filled_level_eV": -3.88, "dipole_D": -4.41, "next_configuration_eV": 0.17, "starts_tried": 21}]}, "convergence_with_the_basis": [{"distance_Å": 0.35, "r²SCAN_eV": {"double_zeta": 2559.9, "triple_zeta": 2533.3, "quadruple_zeta": 2531.0}, "triple_over_quadruple_in_%": 0.1}, {"distance_Å": 0.7, "r²SCAN_eV": {"double_zeta": 323.3, "triple_zeta": 320.1, "quadruple_zeta": 319.5}, "triple_over_quadruple_in_%": 0.2}, {"distance_Å": 1.2, "r²SCAN_eV": {"double_zeta": 32.57, "triple_zeta": 32.15, "quadruple_zeta": 32.12}, "triple_over_quadruple_in_%": 0.1}, {"distance_Å": 1.8, "r²SCAN_eV": {"double_zeta": 1.882, "triple_zeta": 1.856, "quadruple_zeta": 1.856}, "triple_over_quadruple_in_%": 0.0}], "against_VASP": {"about": "How close VASP's PAW files can come. These are other runs than those above: r²SCAN without spin and with Fermi smearing of 0.3 eV, for the pair and its atoms, so that both codes treat spin and occupations alike. The values are free energies. VASP had its PBE-made files, a cubic box of 11 Å and the stated cutoff. Its error is against PySCF with all electrons, and includes those of its frozen cores, its overlapping spheres, its cutoff and its box, and that of PySCF's basis. The box's reached 3.5% in tests with Cs, at 3 eV. VASP's error is given as a percentage only where the all-electron repulsion is over 3 eV. A null is a run that didn't converge or finish, as VASP's may not where its spheres overlap far.", "values": [{"distance_Å": 0.8, "all_electrons_eV": 199.6, "VASP_eV": {"Na and Rh at 400 eV": -9.491, "Na_pv and Rh_pv at 400 eV": 149.2, "Na_sv_GW and Rh_sv_GW at 900 eV": 285.7}, "error_in_%": {"Na and Rh at 400 eV": -104.8, "Na_pv and Rh_pv at 400 eV": -25.3, "Na_sv_GW and Rh_sv_GW at 900 eV": 43.1}}, {"distance_Å": 0.9, "all_electrons_eV": 127.2, "VASP_eV": {"Na and Rh at 400 eV": -7.742, "Na_pv and Rh_pv at 400 eV": 81.8, "Na_sv_GW and Rh_sv_GW at 900 eV": 165.7}, "error_in_%": {"Na and Rh at 400 eV": -106.1, "Na_pv and Rh_pv at 400 eV": -35.7, "Na_sv_GW and Rh_sv_GW at 900 eV": 30.3}}, {"distance_Å": 1.0, "all_electrons_eV": 81.02, "VASP_eV": {"Na and Rh at 400 eV": -4.338, "Na_pv and Rh_pv at 400 eV": 45.64, "Na_sv_GW and Rh_sv_GW at 900 eV": 95.9}, "error_in_%": {"Na and Rh at 400 eV": -105.4, "Na_pv and Rh_pv at 400 eV": -43.7, "Na_sv_GW and Rh_sv_GW at 900 eV": 18.4}}, {"distance_Å": 1.1, "all_electrons_eV": 51.07, "VASP_eV": {"Na and Rh at 400 eV": -0.739, "Na_pv and Rh_pv at 400 eV": 27.16, "Na_sv_GW and Rh_sv_GW at 900 eV": 56.2}, "error_in_%": {"Na and Rh at 400 eV": -101.4, "Na_pv and Rh_pv at 400 eV": -46.8, "Na_sv_GW and Rh_sv_GW at 900 eV": 10.0}}, {"distance_Å": 1.2, "all_electrons_eV": 31.95, "VASP_eV": {"Na and Rh at 400 eV": 1.899, "Na_pv and Rh_pv at 400 eV": 17.91, "Na_sv_GW and Rh_sv_GW at 900 eV": 33.8}, "error_in_%": {"Na and Rh at 400 eV": -94.1, "Na_pv and Rh_pv at 400 eV": -43.9, "Na_sv_GW and Rh_sv_GW at 900 eV": 5.8}}, {"distance_Å": 1.3, "all_electrons_eV": 19.96, "VASP_eV": {"Na and Rh at 400 eV": 3.185, "Na_pv and Rh_pv at 400 eV": 12.92, "Na_sv_GW and Rh_sv_GW at 900 eV": 20.84}, "error_in_%": {"Na and Rh at 400 eV": -84.0, "Na_pv and Rh_pv at 400 eV": -35.2, "Na_sv_GW and Rh_sv_GW at 900 eV": 4.4}}, {"distance_Å": 1.4, "all_electrons_eV": 12.51, "VASP_eV": {"Na and Rh at 400 eV": 3.424, "Na_pv and Rh_pv at 400 eV": 9.655, "Na_sv_GW and Rh_sv_GW at 900 eV": 13.13}, "error_in_%": {"Na and Rh at 400 eV": -72.6, "Na_pv and Rh_pv at 400 eV": -22.8, "Na_sv_GW and Rh_sv_GW at 900 eV": 4.9}}, {"distance_Å": 1.5, "all_electrons_eV": 7.868, "VASP_eV": {"Na and Rh at 400 eV": 3.061, "Na_pv and Rh_pv at 400 eV": 7.05, "Na_sv_GW and Rh_sv_GW at 900 eV": 8.406}, "error_in_%": {"Na and Rh at 400 eV": -61.1, "Na_pv and Rh_pv at 400 eV": -10.4, "Na_sv_GW and Rh_sv_GW at 900 eV": 6.8}}, {"distance_Å": 1.6, "all_electrons_eV": 4.919, "VASP_eV": {"Na and Rh at 400 eV": 2.421, "Na_pv and Rh_pv at 400 eV": 4.87, "Na_sv_GW and Rh_sv_GW at 900 eV": 5.382}, "error_in_%": {"Na and Rh at 400 eV": -50.8, "Na_pv and Rh_pv at 400 eV": -1.0, "Na_sv_GW and Rh_sv_GW at 900 eV": 9.4}}, {"distance_Å": 1.8, "all_electrons_eV": 1.658, "VASP_eV": {"Na and Rh at 400 eV": 1.007, "Na_pv and Rh_pv at 400 eV": 1.75, "Na_sv_GW and Rh_sv_GW at 900 eV": 1.92}}, {"distance_Å": 2.0, "all_electrons_eV": 0.029, "VASP_eV": {"Na and Rh at 400 eV": -0.151, "Na_pv and Rh_pv at 400 eV": 0.047, "Na_sv_GW and Rh_sv_GW at 900 eV": 0.163}}]}, "notes_on_the_results": {"doubts": ["At 0.6 Å a coupled-cluster amplitude is over 0.25, so one determinant describes the pair poorly, and MP2 and CCSD(T) are less sure there."]}, "run_times": ["a free atom's levels in PySCF, in r²SCAN and then Hartree–Fock, to choose its frozen core, 2 runs (1 atoms): 3 to 23 s each on 16 vCPUs (AMD EPYC).", "all-electron runs of a free atom in PySCF: a search of its configurations in r²SCAN, and then LDA, PBE0, ωB97M-V, Hartree–Fock, MP2 and CCSD(T), 2 runs (1 atoms): 14 to 180 s each on 16 vCPUs (AMD EPYC).", "all-electron runs of the pair at each distance in PySCF: a search of its configurations in r²SCAN, and then LDA, PBE0, ωB97M-V, Hartree–Fock, MP2 and CCSD(T) (2 atoms): 3,207 s on 32 vCPUs (AMD EPYC).", "a search of the pair's configurations, in all-electron Hartree–Fock in PySCF (2 atoms): 1,246 s on 16 vCPUs (AMD EPYC).", "all-electron runs of a free atom in PySCF, from each high-spin filling of its s and d orbitals: r²SCAN, LDA, PBE0, ωB97M-V, Hartree–Fock, MP2 and CCSD(T) (1 atoms): 327 s on 16 vCPUs (Intel Xeon).", "all-electron r²SCAN single points without spin in PySCF, of the pair and its atoms (2 atoms): 77 s on 16 vCPUs (AMD EPYC)."]}